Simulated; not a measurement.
{"material": "amorphous Ta₀.₉Al₀.₁O₂.₄ on monolayer WSe₂", "family": "amorphous insulators on monolayer channels", "design": {"channel": "WSe2", "host": "Ta", "guest": "Al", "share": 0.1, "nitrogen": 0}, "what": "one cell of amorphous Ta₀.₉Al₀.₁O₂.₄", "formula": "Al3Ta27O72", "method": "Quenched from the melt with the learned potential PET-MAD, which also gave the vibrations, and relaxed with its cell in r²SCAN (our DFT code). The gap with vibrations is from one snapshot, so its difference from the gap at rest is noisy. A gap is at Γ. It passes over one filled level for every 20 anions, and up to as many empty ones that are spread over fewer than ten atoms. The optical permittivity is from r²SCAN in VASP.", "check_against_measurements": {"summary": "This method failed its check, against 20 barriers for holes by photoemission on MoS₂ and WS₂ of one or more layers. A change of insulator was 1.31 eV off (root mean square), where 0.5 was allowed and predicting no change gives 1.28. The values were 1.0 eV off, and the worst, one each of TiO₂ and ZnO, 2.5 eV. Three changes of channel on silica were 0.95 eV off, against 0.57. Six conduction edges by internal photoemission were from 0.4 eV too low to 1.4 eV too high. These figures are from before hydrogen was tethered to the anions in the melt. The channel's gap, which the barrier for electrons subtracts, is unchecked, as are the density, the permittivity and the bonds.", "properties": {}}, "caveats": ["By our own rule, a cell is partly crystallised if its cations' strongest Bragg peak is over half a perfect crystal's. Glassy ones have 0.15 to 0.4 of it, and some lie between.", "The hybrid's gaps of these glasses can miss those of real films by about 2 eV either way. Silica's is 9.9 eV against a measured 8.9 (Afanas'ev and Stesmans, 2000)."], "quench_ps": 13.8, "partly_crystallised": false, "density_g_cm3": 6.465, "optical_permittivity_zz": 3.803, "gap_ev": {"r2scan": 4.219, "hse06": 5.291, "dielectric_dependent_pbe0": 6.179, "dielectric_dependent_pbe0_with_vibrations": 5.862}, "cations": {"Al": {"anions_around": 4.0, "median_bond_angstrom": 1.754}, "Ta": {"anions_around": 5.481, "median_bond_angstrom": 1.946}}, "largest_force_left_ev_angstrom": 0.036, "structure_from_learned_potential": {"lattice_angstrom": [[11.547, 0.0, 0.0], [0.0, 11.547, 0.0], [0.0, 0.0, 11.547]], "sites_fractional": [["Al", 0.1837, 0.0773, 0.2598], ["Ta", 0.0684, 0.1238, 0.9161], ["O", 0.2128, 0.8267, 0.9151], ["O", 0.2313, 0.2129, 0.2246], ["Ta", 0.9775, 0.9493, 0.4434], ["O", 0.9921, 0.197, 0.5208], ["O", 0.4577, 0.3297, 0.6099], ["Ta", 0.7071, 0.0823, 0.2671], ["O", 0.3313, 0.4674, 0.7472], ["O", 0.1514, 0.9849, 0.138], ["Al", 0.9525, 0.2133, 0.6672], ["O", 0.8292, 0.3504, 0.4349], ["O", 0.6256, 0.9519, 0.3412], ["O", 0.0153, 0.9785, 0.8553], ["Ta", 0.4907, 0.4689, 0.6828], ["Ta", 0.0738, 0.5569, 0.0281], ["O", 0.9624, 0.7669, 0.7208], ["O", 0.4004, 0.6552, 0.8988], ["O", 0.7307, 0.7635, 0.706], ["O", 0.644, 0.4786, 0.0331], ["Ta", 0.6065, 0.8899, 0.4885], ["O", 0.8225, 0.2047, 0.2254], ["O", 0.425, 0.0831, 0.5054], ["O", 0.4473, 0.8533, 0.5155], ["O", 0.0003, 0.6347, 0.175], ["O", 0.3909, 0.9489, 0.9058], ["O", 0.5517, 0.4822, 0.8393], ["O", 0.4674, 0.608, 0.1213], ["Ta", 0.6633, 0.836, 0.8306], ["O", 0.7148, 0.7712, 0.4873], ["Ta", 0.9213, 0.2205, 0.3756], ["Ta", 0.9743, 0.8186, 0.8783], ["O", 0.6183, 0.1125, 0.1303], ["Ta", 0.6814, 0.1253, 0.7211], ["Ta", 0.2754, 0.9253, 0.0385], ["O", 0.9901, 0.8504, 0.0498], ["O", 0.1359, 0.4549, 0.9014], ["O", 0.2031, 0.3482, 0.4154], ["O", 0.3719, 0.0387, 0.126], ["Ta", 0.2897, 0.962, 0.5146], ["Ta", 0.041, 0.6809, 0.3219], ["O", 0.6592, 0.2178, 0.5828], ["O", 0.6657, 0.2593, 0.8167], ["O", 0.0164, 0.6631, 0.9252], ["Ta", 0.5391, 0.5934, 0.9785], ["O", 0.0811, 0.2569, 0.0179], ["O", 0.7989, 0.4879, 0.8325], ["O", 0.9558, 0.098, 0.0522], ["O", 0.2999, 0.4893, 0.2459], ["O", 0.1118, 0.9839, 0.5207], ["Ta", 0.9444, 0.281, 0.1071], ["O", 0.8777, 0.9225, 0.5687], ["Ta", 0.8011, 0.4365, 0.5729], ["Ta", 0.7152, 0.3887, 0.9094], ["O", 0.2161, 0.6056, 0.0806], ["O", 0.5098, 0.8198, 0.7706], ["Ta", 0.3537, 0.7881, 0.8199], ["O", 0.6175, 0.1773, 0.3658], ["O", 0.6503, 0.9907, 0.5998], ["Ta", 0.3298, 0.6488, 0.2079], ["O", 0.0459, 0.544, 0.4081], ["O", 0.8162, 0.2976, 0.0039], ["O", 0.6494, 0.4551, 0.6202], ["O", 0.2803, 0.2361, 0.7734], ["O", 0.8873, 0.3505, 0.6701], ["O", 0.1914, 0.7093, 0.2906], ["O", 0.6691, 0.9963, 0.8356], ["Ta", 0.5159, 0.2127, 0.4972], ["O", 0.6233, 0.7271, 0.9563], ["Ta", 0.4672, 0.163, 0.091], ["O", 0.8202, 0.828, 0.9024], ["O", 0.8067, 0.9664, 0.1849], ["O", 0.257, 0.5639, 0.5098], ["O", 0.8411, 0.0664, 0.3972], ["O", 0.9957, 0.8602, 0.2919], ["O", 0.3015, 0.7321, 0.6841], ["O", 0.8418, 0.1221, 0.7138], ["O", 0.3328, 0.8039, 0.125], ["O", 0.0544, 0.2186, 0.7827], ["O", 0.0326, 0.0741, 0.3069], ["Ta", 0.199, 0.3802, 0.7707], ["Ta", 0.9646, 0.9612, 0.1563], ["Al", 0.1459, 0.463, 0.4921], ["O", 0.4445, 0.1826, 0.9362], ["O", 0.2958, 0.9957, 0.6852], ["O", 0.4391, 0.3112, 0.39], ["O", 0.9707, 0.4395, 0.0817], ["O", 0.8587, 0.5872, 0.5666], ["O", 0.0081, 0.3015, 0.2643], ["O", 0.4993, 0.1155, 0.725], ["Ta", 0.3098, 0.3354, 0.2951], ["Ta", 0.8573, 0.7556, 0.5932], ["O", 0.2196, 0.0754, 0.9307], ["O", 0.4756, 0.6057, 0.5988], ["Ta", 0.3654, 0.0954, 0.8032], ["O", 0.241, 0.8094, 0.4897], ["Ta", 0.3522, 0.6879, 0.514], ["O", 0.2697, 0.0136, 0.3638], ["O", 0.4051, 0.6776, 0.3544], ["O", 0.431, 0.2994, 0.1604], ["O", 0.9764, 0.7669, 0.4667], ["O", 0.1199, 0.4125, 0.6356]]}, "structure_after_r2scan": {"lattice_angstrom": [[11.984, 0.246, 0.211], [0.246, 11.546, -0.085], [0.211, -0.085, 11.367]], "sites_fractional": [["Al", 0.1773, 0.0804, 0.2665], ["Ta", 0.0666, 0.1091, 0.901], ["O", 0.2318, 0.8266, 0.9171], ["O", 0.2139, 0.2137, 0.2131], ["Ta", 0.987, 0.9669, 0.462], ["O", 0.97, 0.148, 0.5112], ["O", 0.4672, 0.3396, 0.5906], ["Ta", 0.7098, 0.0824, 0.2601], ["O", 0.3587, 0.4698, 0.7565], ["O", 0.16, 0.9751, 0.1511], ["Al", 0.9473, 0.1946, 0.6592], ["O", 0.8359, 0.3496, 0.4525], ["O", 0.6341, 0.9594, 0.3421], ["O", 0.9961, 0.9672, 0.8684], ["Ta", 0.5091, 0.4705, 0.6686], ["Ta", 0.0678, 0.5618, 0.0397], ["O", 0.9488, 0.7677, 0.7327], ["O", 0.4109, 0.6616, 0.8843], ["O", 0.7332, 0.7699, 0.719], ["O", 0.6602, 0.4974, 0.0177], ["Ta", 0.6058, 0.8983, 0.4924], ["O", 0.8132, 0.2143, 0.2198], ["O", 0.4556, 0.0561, 0.4966], ["O", 0.4578, 0.8423, 0.5088], ["O", 0.0013, 0.6362, 0.1901], ["O", 0.3924, 0.9539, 0.9029], ["O", 0.566, 0.491, 0.83], ["O", 0.452, 0.5825, 0.1053], ["Ta", 0.6542, 0.845, 0.8396], ["O", 0.7212, 0.7856, 0.4936], ["Ta", 0.9047, 0.2224, 0.3686], ["Ta", 0.9492, 0.8146, 0.8935], ["O", 0.618, 0.1069, 0.1233], ["Ta", 0.669, 0.1286, 0.7241], ["Ta", 0.282, 0.9221, 0.0445], ["O", 0.9998, 0.8477, 0.0587], ["O", 0.1525, 0.4649, 0.9159], ["O", 0.1835, 0.3493, 0.4176], ["O", 0.377, 0.0314, 0.1294], ["Ta", 0.3074, 0.9617, 0.5114], ["Ta", 0.0456, 0.6882, 0.3361], ["O", 0.6475, 0.2076, 0.5817], ["O", 0.6402, 0.2629, 0.8323], ["O", 0.9995, 0.6575, 0.9341], ["Ta", 0.5382, 0.5997, 0.97], ["O", 0.0401, 0.2641, 0.9608], ["O", 0.797, 0.4584, 0.7842], ["O", 0.978, 0.1036, 0.0691], ["O", 0.2929, 0.4807, 0.2467], ["O", 0.1209, 0.9702, 0.5269], ["Ta", 0.9364, 0.2816, 0.0933], ["O", 0.8774, 0.9355, 0.5812], ["Ta", 0.8208, 0.4439, 0.6037], ["Ta", 0.7122, 0.3894, 0.897], ["O", 0.2067, 0.6118, 0.0841], ["O", 0.5156, 0.8263, 0.7644], ["Ta", 0.3624, 0.7955, 0.8095], ["O", 0.6107, 0.1912, 0.3533], ["O", 0.6492, 0.9867, 0.615], ["Ta", 0.3216, 0.6383, 0.2004], ["O", 0.0552, 0.5553, 0.4252], ["O", 0.8085, 0.3056, 0.9971], ["O", 0.6619, 0.4464, 0.6124], ["O", 0.2707, 0.2412, 0.7825], ["O", 0.9358, 0.3446, 0.6505], ["O", 0.1901, 0.7095, 0.2944], ["O", 0.6567, 0.0059, 0.8462], ["Ta", 0.5147, 0.2034, 0.4877], ["O", 0.6049, 0.7417, 0.9657], ["Ta", 0.468, 0.1532, 0.0936], ["O", 0.8013, 0.8314, 0.9262], ["O", 0.8161, 0.9732, 0.1736], ["O", 0.268, 0.5637, 0.5042], ["O", 0.8238, 0.0757, 0.385], ["O", 0.9943, 0.8684, 0.3071], ["O", 0.3123, 0.7381, 0.6731], ["O", 0.8222, 0.1447, 0.7221], ["O", 0.3374, 0.7959, 0.1254], ["O", 0.0573, 0.1546, 0.7474], ["O", 0.0307, 0.0747, 0.3106], ["Ta", 0.2254, 0.4003, 0.7812], ["Ta", 0.9716, 0.9625, 0.1669], ["Al", 0.1542, 0.4733, 0.5025], ["O", 0.4314, 0.1805, 0.9413], ["O", 0.3054, 0.9982, 0.6803], ["O", 0.3981, 0.27, 0.3978], ["O", 0.9735, 0.4393, 0.0818], ["O", 0.8599, 0.595, 0.5766], ["O", 0.9947, 0.2937, 0.2527], ["O", 0.4891, 0.1268, 0.7238], ["Ta", 0.2903, 0.3251, 0.2951], ["Ta", 0.8566, 0.7683, 0.5978], ["O", 0.2135, 0.0691, 0.9316], ["O", 0.4857, 0.6023, 0.5812], ["Ta", 0.3618, 0.1004, 0.8076], ["O", 0.2621, 0.8152, 0.472], ["Ta", 0.3614, 0.6833, 0.5025], ["O", 0.2682, 0.0427, 0.3779], ["O", 0.406, 0.6665, 0.3394], ["O", 0.4239, 0.2856, 0.1714], ["O", 0.9829, 0.7729, 0.4837], ["O", 0.145, 0.4358, 0.6526]]}, "run_times": ["r²SCAN and HSE06 on the channel in our DFT code, 2 runs (3 to 12 atoms): 24 to 45 s each on 16 vCPUs (AMD EPYC, Intel Xeon).", "melt, quench and vibrations of the glass with PET-MAD, 6 runs (102 atoms): 797 to 1,451 s each on 4 vCPUs (AMD EPYC, Intel Xeon).", "r²SCAN relaxation of the glass in our DFT code, 6 runs (102 atoms): 92 to 294 s each on 16 vCPUs (AMD EPYC).", "levels of the glass in our DFT code, once with HSE06 and twice with dielectric-dependent PBE0, 6 runs (102 atoms): 207 to 438 s each on 16 vCPUs (AMD EPYC, Intel Xeon).", "melt and quench of the film with PET-MAD, 16 runs (128 atoms): 969 to 3,145 s each on 4 vCPUs (AMD EPYC, Intel Xeon).", "relaxation of the sheet on the film with PET-MAD and D3, 16 runs (164 atoms): 273 to 1,157 s each on 4 vCPUs (AMD EPYC, Intel Xeon).", "r²SCAN+rVV10 relaxation of the stack in our DFT code, 16 runs (164 atoms): 77 to 345 s each on 16 vCPUs (AMD EPYC, Intel Xeon)."]}